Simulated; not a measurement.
{"formula": "Co2TiAl", "space_group": "Fm-3m", "property": "relaxed structure and ground state", "method": {"name": "r²SCAN+rVV10", "program": "dft", "in_general": "The crystal is relaxed with density functional theory in a plane-wave PAW code, using r²SCAN+rVV10, with spin. That is r²SCAN, a meta-GGA functional, with the nonlocal rVV10 term for dispersion forces. DFT starts from a learned potential's guess (PET-MAD or PET-OMat) where that lies near the starting structure, and from the starting structure too where the guess goes far. A few collinear magnetic orders are tried wherever a moment survives, and the relaxation keeps the starting symmetry unless such an order lowers it. All this is at 0 K, for perfectly ordered crystals, without zero-point energy, spin–orbit coupling or a Hubbard U.", "caveats": ["In our tests, without rVV10, r²SCAN made most magnetic metals' net moments too large, a few by over half. A weak moment can be several times too large, and even a large one may not be real.", "r²SCAN puts the magnetic metals Cr, Fe and Co too low in energy beside many of their compounds, so one that has been made can seem unstable, most of all where that element is among its competing phases. In our tests, the formation energies of CoSb, Co₂P, Zr₂Co, HfCo₂, FeGe, FeSi and Cr₃Si lay about 0.1 to 0.2 eV per atom above measured ones, but those of Pt's alloys with Cr or Fe (CrPt₃, FePt, FePt₃ and Fe₃Pt) lay about as far below."]}, "notes": ["r²SCAN puts the magnetic metals Cr, Fe and Co too low in energy beside many of their compounds, so one that has been made can seem unstable, most of all where that element is among its competing phases. In our tests, the formation energies of CoSb, Co₂P, Zr₂Co, HfCo₂, FeGe, FeSi and Cr₃Si lay about 0.1 to 0.2 eV per atom above measured ones, but those of Pt's alloys with Cr or Fe (CrPt₃, FePt, FePt₃ and Fe₃Pt) lay about as far below.", "In our tests, without rVV10, r²SCAN made most magnetic metals' net moments too large, a few by over half. A weak moment can be several times too large, and even a large one may not be real."], "structure": {"cell": {"a": 5.805}, "sites": [["Co", "8c", 0.25, 0.25, 0.25], ["Ti", "4a", 0, 0, 0], ["Al", "4b", 0.5, 0.5, 0.5]], "relaxed_in": "r²SCAN+rVV10", "starting_structure": "a calculated one from the Materials Project", "before_relaxation": {"space_group": "Fm-3m", "cell": {"a": 5.799}, "sites": [["Co", "8c", 0.25, 0.25, 0.25], ["Ti", "4a", 0, 0, 0], ["Al", "4b", 0.5, 0.5, 0.5]]}}, "values": {"volume_Å3_per_atom": 12.23, "density_g_per_cm3": 6.54, "formation_energy_eV_per_atom": -0.604, "cohesive_energy_eV_per_atom": 5.26, "band_gap_eV": 0.0, "magnetic_order": "antiferromagnetic", "net_spin_moment_μB_per_formula_unit": 0.0, "largest_atomic_spin_moment_μB": 1.1}, "notes_on_the_results": {"notes": ["Relaxed Co₂TiAl: space group Fm-3m, 4 atoms in the primitive cell, 12.23 Å³ per atom, 6.54 g/cm³", "Neighbours: Co has 4 Al at 2.51 Å, 4 Ti at 2.51 Å and 6 Co at 2.90 Å. Ti has 8 Co at 2.51 Å and 6 Al at 2.90 Å. Al has 8 Co at 2.51 Å and 6 Ti at 2.90 Å.", "Formation energy: −0.604 eV per atom, from ferromagnetic fcc Co (space group Fm-3m, lower in r²SCAN+rVV10 than its usual form), ω-Ti (space group P6/mmm, lower in r²SCAN+rVV10 than its usual form) and fcc Al (space group Fm-3m).", "Cohesive energy: 5.26 eV per atom, from free atoms. The elements' own are Co 4.99, Ti 4.92, Al 3.74. The calculated values leave out spin–orbit coupling, which lowers the cohesive energy of this crystal by 0.05 eV per atom, to 5.21. That estimate has only the changes in the elements' own cohesive energies.", "Magnetism: antiferromagnetic, with no net moment. Spins are opposed in 1/3 of the Co–Co pairs at 2.90 Å and in 2/3 at 4.10 Å. The spins form alternating (100) layers, 2.9 Å apart. The moments within atomic spheres, whose radii are about 0.4 of each atom's shortest bond and so grow with it, are Co ±1.10 μB.", "This is the lowest state found from seven collinear starts. On the structure relaxed from parallel spins, rougher runs with fewer k-points give the states these energies in meV per Co, by the share of Co–Co pairs that are opposed: this order (1/3 at 2.89 Å), −15.9; parallel (0.8 μB on Co), 0; 2/3 at 2.89 Å (0.8 μB on Co), +76; half at 2.89 Å, +82. With each relaxed and with the full k-points, this state lies 21 meV per Co below parallel spins. The list leaves out further states, from +91 up.", "This order strains the crystal by up to 2.2%, which is averaged out in the structure above.", "Band gap (r²SCAN+rVV10): none, so it is a metal. Its electrons could fill whole bands, but these overlap the next by at least 1.94 eV. The density of states at the Fermi level, averaged over about 0.1 eV, is 0.25 per eV per atom."]}, "run_times": {"this_calculation": ["r²SCAN+rVV10 single point, 8 runs: from 3 s (4 atoms, 9×9×9 k-mesh, light settings) to 31 s (8 atoms, 432 k-points, spin-polarised, light settings) on 4 vCPUs, summing to 72 s.", "r²SCAN+rVV10 single point (8 atoms, 864 k-points, spin-polarised): 6 s on 16 vCPUs (AMD EPYC).", "r²SCAN+rVV10 relaxation (4 atoms, 9×9×9 k-mesh, spin-polarised, 6 steps): 7 s on 4 vCPUs (Intel Xeon).", "r²SCAN+rVV10 relaxation, 3 runs (spin-polarised): from 5 s (4 atoms, 16×16×16 k-mesh, 5 steps) to 10 s (8 atoms, 864 k-points, 5 steps) on 16 vCPUs (AMD EPYC), summing to 23 s.", "r²SCAN+rVV10 single point, 2 runs (spin-polarised, light settings): 12 s (8 atoms, 432 k-points) and 16 s (4 atoms, 9×9×9 k-mesh) on 4 vCPUs (AMD EPYC).", "r²SCAN+rVV10 single point with band energies (8 atoms, 864 k-points, bands at 207 k-points, spin-polarised): 10 s on 16 vCPUs (AMD EPYC).", "Together these used 18 vCPU-minutes."]}}